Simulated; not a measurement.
{"formula": "CaPb2TeO6", "space_group": "P2_1/c", "property": "band gap", "method": {"name": "HSE06, without phonons or spin–orbit coupling, but for the values that name the coupling", "program": "dft", "known_error": "In our tests on 56 compounds of Tl, Pb or Bi, HSE06 without spin–orbit coupling missed the measured gap by 0.5 eV on average, and was usually too wide."}, "notes": ["The change that spin–orbit coupling makes to the gap is from HSE06 made self-consistent with it.", "In our tests on 16 gaps under 4 eV, HSE06 with the coupling was 0.2 eV narrower than measured on average, and it can be 1 eV narrower in an ionic crystal.", "Coordinates of k are in the reciprocal axes of the conventional cell."], "structure": {"cell": {"a": 5.69, "b": 6.109, "c": 10.125, "beta": 124.31}, "sites": [["Ca", "2a", 0, 0, 0], ["Pb", "4e", 0.2249, 0.0536, 0.7292], ["Te", "2d", 0.5, 0, 0.5], ["O", "4e", 0.2147, 0.1854, 0.4907], ["O", "4e", 0.2524, 0.7557, 0.4566], ["O", "4e", 0.3234, 0.0423, 0.273]], "relaxed_in": "r²SCAN", "starting_structure": "a calculated one from the Alexandria database"}, "values": {"band_gap_eV": 4.35, "gap_type": "direct", "valence_top_at": "zone-boundary point k = (0.5, 0.5, −0.5)", "conduction_bottom_at": "zone-boundary point k = (0.5, 0.5, −0.5)", "least_direct_gap_eV": 4.35, "band_gap_with_spin_orbit_eV": 4.0, "least_direct_gap_with_spin_orbit_eV": 4.0}, "ground_state": {"method": "r²SCAN", "program": "dft", "energy_above_hull_meV_per_atom": 9, "band_gap_eV": 3.56, "band_gap_with_spin_orbit_eV": 3.25, "magnetic_order": "none"}, "notes_on_the_results": {"notes": ["The remaining notes are on the crystal's structure and ground state.", "The crystal lies 9 meV per atom above another structure of this formula, one from OQMD in space group P2_1/c too but with its atoms arranged differently."]}, "run_times": {"this_property": ["HSE06 single point with band energies, 2 runs (20 atoms): 28 s (18 k-points, bands at 2 k-points) and 38 s (24 k-points, bands at 6 k-points) on 16 vCPUs (Intel Xeon).", "HSE06+SOC single point with band energies (20 atoms, 18 k-points, bands at 2 k-points): 2.4 min on 32 vCPUs (Intel Xeon).", "Together these used 94 vCPU-minutes."]}}